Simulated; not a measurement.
{"formula": "NiSO4", "space_group": "Cmcm", "property": "the formation energy and the cohesive energy", "method": {"name": "the RPA on formation and cohesion, starting from the crystal as relaxed in r²SCAN+U (U = 2.4 eV on Ni)", "program": "VASP 6.6.1", "as_run": ["VASP calculated the energy by the RPA, with exact exchange, on r²SCAN's orbitals, for the structure that r²SCAN+U relaxed, and moved no atom."], "by_quantity": ["formation energy: RPA; from ferromagnetic fcc Ni and O₂ molecules", "cohesive energy: RPA"], "in_general": "Exact exchange plus correlation in the random-phase approximation (RPA), on r²SCAN's orbitals, for the relaxed crystal, its elements and most free atoms, without vibrations. It takes metals and magnets. In our tests it missed 41 measured formation enthalpies by 0.05 eV per atom on average, and r²SCAN by 0.07. Twelve light insulators' cohesive energies were 0.1 to 0.4 eV per atom below the measurements in Goldzak et al. (2022). VASP gives the exchange and correlation energies. In a second check, our DFT code repeats them for the crystal and most elements, but no free atom. Our own scripts combine and extrapolate runs with several cutoffs, k-meshes, boxes and frozen cores.", "caveats": ["In our tests on six magnetic compounds with O, S or F and no f element, VASP's RPA missed the measured formation enthalpies by 0.05 eV per atom on average (r²SCAN by 0.08), and bound NiO 0.12 too weakly.", "The error is judged from the changes with the k-mesh and from tests against a second program. The cohesive energy's error also has an allowance for the free atoms, which is largest, and partly a guess, for an open d shell. Both errors leave out the RPA's own error.", "The RPA's orbitals, r²SCAN's and not PBEsol's, were chosen here partly because they matched measured energies and volumes slightly better, in tests that may have included this crystal."]}, "notes": ["VASP calculated the energy by the RPA, with exact exchange, on r²SCAN's orbitals, for the structure that r²SCAN+U relaxed, and moved no atom.", "In our tests on six magnetic compounds with O, S or F and no f element, VASP's RPA missed the measured formation enthalpies by 0.05 eV per atom on average (r²SCAN by 0.08), and bound NiO 0.12 too weakly. Our DFT code's RPA bound NiO and MnO 0.03 and 0.09 more weakly than VASP's did, so a formation energy's error allows 0.03 eV for each μB.", "The error is judged from the changes with the k-mesh and from tests against a second program. The cohesive energy's error also has an allowance for the free atoms, which is largest, and partly a guess, for an open d shell. Both errors leave out the RPA's own error. The calculations went as far as 24 k-points for NiSO₄, with reduced cutoffs on the finest mesh."], "values": {"formation_energy_by_the_RPA_in_eV_per_atom": "-1.37 (from ferromagnetic fcc Ni and O₂ molecules)", "cohesive_energy_by_the_RPA_in_eV_per_atom": 4.17}, "structure": {"cell": {"a": 5.17, "b": 7.864, "c": 6.323}, "sites": [["Ni", "4a", 0, 0, 0], ["S", "4c", 0, 0.3516, 0.25], ["O", "8f", 0, 0.2516, 0.0564], ["O", "8g", 0.2352, 0.4649, 0.25]], "relaxed_in": "r²SCAN+U (U = 2.4 eV on Ni)", "starting_structure": "a measured one from the Crystallography Open Database"}, "notes_on_the_results": {"notes": ["Formation energy by the RPA: −1.37 ± 0.04 eV per atom, from ferromagnetic fcc Ni (space group Fm-3m), orthorhombic S₈ (space group Fddd) and O₂ molecules, whose energies were found beforehand. r²SCAN makes the moments of metallic Ni too large, so the magnetic part of its energy is the RPA's on PBEsol's orbitals, which in VASP changes the metal's energy by only 0.001 eV for each Ni atom. That form of S is over our size limit for this set-up of the RPA, so its energy is taken as that of rhombohedral S₆ (space group R-3), less the 40 meV per atom by which r²SCAN+rVV10 puts that above it. Solid Ni and S are as r²SCAN+rVV10 relaxed them.", "r²SCAN+U itself gives a formation energy of −1.521 eV per atom, from Ni's fitted energy and O₂'s fitted energy.", "Cohesive energy by the RPA: 4.17 ± 0.11 eV per atom, from free atoms, without zero-point motion. For comparison, it gives 4.3 ± 0.6 for ferromagnetic fcc Ni, 2.73 for orthorhombic S₈ and 2.46 for O₂ molecules, in eV per atom.", "On the same structure as the RPA, exact exchange alone gives 2.4 eV per atom.", "NiSO₄ was run with spin, in the magnetic order that it was relaxed in, and r²SCAN's orbitals give it up to 1.7 μB on an atom."], "on_the_method": {"uncertainty_of_the_calculation": {"formation energy": "0.04 eV per atom", "cohesive energy": "0.11 eV per atom"}}}, "run_times": {"this_calculation": ["Choice of k-meshes: 1 s on 4 vCPUs (AMD EPYC).", "VASP, r²SCAN ground state, 2 runs (24 atoms, spin-polarised): 2.2 min (4 k-points) and 41 min (6×6×6 k-mesh) on 16 vCPUs (AMD EPYC).", "VASP, RPA@r²SCAN total energy with its ground state (24 atoms, 4 k-points, 540 eV cutoff, all bands, 360 eV response cutoff, spin-polarised): 13 h on 32 vCPUs (AMD EPYC).", "VASP, RPA@r²SCAN total energy at reduced cutoffs with its ground state, 3 runs (24 atoms, 400 eV cutoff, bands to 220 eV, 150 eV response cutoff, spin-polarised): from 17 min (4 k-points) to 6.3 h (24 k-points) on 32 vCPUs, summing to 8.4 h.", "Together these used 700 vCPU-hours."]}}